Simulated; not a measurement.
{"material": "amorphous SiO₂/largely crystalline HfO₂ with an oxide layer of 50% Ge and 50% Ra", "family": "dipole layers between amorphous silica and largely crystalline hafnia", "design": {"dopant": "Ra", "codopant": "Ge", "share": 50}, "added_cations_1e14_per_cm2": {"Ge": 3.63, "Ra": 3.63}, "method": "Learned potentials made this structure. NEP89 quenched the two films, and PET-MAD relaxed them, and then, with every mass set to 25 u, melted the middle of the stack at 5000 K, held it at 3200 K for 4.5 ps, cooled it to 1400 K in 9 ps and then to 100 K, and relaxed it. r²SCAN at 500 eV (PAW, Γ point, dipole correction) then relaxed it for up to 12 steps, towards 0.12 eV/Å. Atoms tagged 0 stayed where the potentials put them, and those tagged 2 moved as one body. The undoped stacks' and crystalline oxides' values were calculated beforehand in the DFT code, with the same PAW files. A threshold shift is the vacuum step of a blank, which is the same stack with a layer of HfO₂, less this stack's.", "check_against_measurements": "This method missed its check: for six elements, differences between mean shifts were 0.32 V off, where 0.25 was allowed and predicting no change gives 0.44. That supports a large change's direction, and not its size. The other quantities are unchecked. No measured shift was compared for Ge. No measured shift was compared for Ra.", "limits": "There is no silicon channel, gate metal or fixed charge, and the layer was put at the interface by hand. The potentials have no explicit long-range electrostatics. PET-MAD's energies favour large dipoles more than r²SCAN's do, so it probably exaggerates differences between layers. The slab's free faces can set its gap. The melt's height is fixed by an assumed volume for each oxide, which the added thickness mostly repeats.", "note": "This is one small glass. Its step scatters from glass to glass by 0.6 to 1.2 V, depending on the layer, so only the mean of many is a prediction. A state's shares are as the DFT code divides it among the atoms, and another division would give other shares.", "zero_of_the_shifts": "The blank only adds HfO₂ to HfO₂, which should shift nothing, yet its vacuum step lies 0.26 ± 0.05 V from that of the stack with no layer, for an unknown cause. So the zero of these shifts is unsure by about that much, and those from the blank were mostly more negative than the measured ones.", "threshold_shift_of_all_cells_V": {"mean": -0.895, "standard_error": 0.082, "cells": 118, "mean_from_the_stack_with_no_layer": -0.644}, "r2SCAN": {"vacuum_step_hafnia_less_silica_eV": -0.727, "slab_gap_eV": 3.682, "highest_filled_state_shares": {"Si": 0.04, "O": 0.94, "Hf": 0.01, "Ge": 0.01, "Ra": 0.01}, "lowest_empty_state_shares": {"Si": 0.07, "O": 0.61, "Hf": 0.02, "Ge": 0.22, "Ra": 0.07}, "threshold_shift_V": -1.578, "largest_force_left_eV_per_angstrom": 0.081, "dopants": {"Ge": {"effective_coordination_number": 4.18, "oxygen_bond_angstrom": 1.769, "share_of_its_oxygens_on_Si": 0.57, "share_of_its_oxygens_on_Hf": 0.21}, "Ra": {"effective_coordination_number": 6.49, "oxygen_bond_angstrom": 2.809, "share_of_its_oxygens_on_Si": 0.48, "share_of_its_oxygens_on_Hf": 0.48}}, "Si_O_Si_bridges": 41, "oxygens_on_one_Si": 14, "O_O_bonds": 0}, "structure_from_the_learned_potentials": {"cell_angstrom": [10.5, 10.5, 30.0], "elements": "Si O Si Si Si O O Si O O Si O O O O O Si O Si O O O O Si O Si Si O O O O Si O O O Si Si Si O O O Si Si Si Si O Si O O O O O O Si O O Si O O O O O O O O O Si O O Si O O Hf Hf O O O O Hf O Hf O O O O O O O Hf O O O O Hf Hf O O O Hf Hf O O Hf Hf O O O Hf O O O O O O O Hf Hf O Hf O O O O O O O O Hf O Hf O Hf Hf O O Hf O Hf O Hf O Hf Hf O O O O O Ge O O O Ge Ra O O Ra O O Ge Ge Ra Ra O", "tags": "00010100000110000111010101100011010000111011011010101100001101001110101121222121112211121121222212212221221122112221221111221112121121122122111111111111111111111111", "positions_angstrom": [[4.517, 4.554, 6.409], [3.075, 4.313, 7.102], [4.161, 9.939, 6.426], [8.704, 7.51, 12.048], [8.043, 7.101, 6.492], [4.425, 0.258, 10.417], [4.951, 3.144, 5.752], [3.866, 0.668, 8.907], [1.1, 3.578, 8.769], [8.564, 9.489, 8.857], [5.426, 1.963, 6.769], [2.512, 9.133, 10.372], [1.603, 0.52, 12.052], [9.339, 2.092, 8.497], [1.422, 2.11, 6.662], [8.844, 5.83, 5.895], [1.598, 0.598, 7.242], [7.145, 7.062, 12.201], [3.934, 9.362, 11.152], [7.986, 0.842, 11.072], [9.036, 8.365, 6.554], [2.185, 4.112, 14.884], [6.899, 2.22, 7.335], [0.609, 8.155, 13.471], [2.257, 0.732, 8.721], [3.66, 3.946, 15.489], [8.832, 10.132, 10.351], [7.51, 6.721, 7.989], [4.508, 1.939, 8.123], [8.569, 0.456, 6.6], [0.722, 8.498, 11.91], [1.18, 9.801, 11.045], [5.689, 4.797, 7.516], [3.679, 3.103, 16.871], [2.621, 10.382, 6.206], [6.006, 6.187, 8.288], [9.541, 4.578, 6.61], [8.461, 1.982, 7.116], [5.205, 5.45, 12.421], [5.887, 6.064, 9.907], [10.437, 10.417, 10.256], [9.264, 9.726, 7.39], [5.59, 5.576, 17.046], [5.782, 6.644, 11.409], [1.624, 3.633, 7.216], [3.599, 9.619, 12.749], [2.376, 0.051, 13.397], [5.227, 0.574, 5.954], [9.58, 6.45, 11.165], [0.638, 4.596, 6.351], [4.83, 5.44, 18.491], [5.017, 7.252, 7.567], [4.859, 8.01, 11.276], [7.354, 1.384, 12.536], [9.304, 4.631, 8.244], [4.519, 5.859, 5.418], [5.155, 7.275, 5.941], [0.322, 10.137, 7.435], [9.488, 7.708, 13.543], [6.416, 2.732, 12.13], [6.736, 7.377, 5.557], [5.508, 8.023, 18.997], [4.384, 8.617, 5.519], [4.37, 9.854, 8.065], [1.283, 9.489, 14.179], [9.879, 3.749, 10.688], [9.88, 4.959, 11.755], [8.979, 3.137, 6.094], [8.578, 8.928, 11.37], [10.008, 3.449, 9.129], [0.879, 5.938, 16.309], [0.627, 4.851, 12.768], [3.686, 2.819, 23.062], [2.0, 6.291, 20.487], [8.929, 1.408, 22.577], [3.688, 1.446, 24.536], [1.938, 3.937, 22.76], [1.198, 7.239, 18.861], [0.187, 2.822, 23.057], [0.148, 2.554, 20.948], [5.539, 1.259, 20.419], [8.526, 4.762, 12.624], [5.434, 1.408, 22.576], [3.684, 6.706, 24.507], [0.315, 8.687, 16.994], [0.185, 5.255, 20.809], [8.911, 10.27, 18.854], [1.941, 9.193, 22.748], [5.282, 6.537, 20.386], [3.739, 5.148, 20.652], [7.186, 4.267, 24.581], [9.133, 5.038, 18.824], [3.683, 4.264, 24.582], [0.189, 8.076, 23.028], [5.434, 5.415, 24.146], [8.935, 3.934, 22.765], [9.864, 4.299, 15.071], [3.692, 9.502, 24.566], [8.939, 0.152, 24.154], [0.076, 9.032, 19.207], [5.434, 3.934, 22.77], [0.188, 4.267, 24.575], [7.189, 8.073, 23.032], [3.624, 3.705, 19.115], [0.185, 6.706, 24.5], [5.432, 6.662, 22.554], [4.01, 10.253, 16.811], [8.937, 6.419, 20.45], [5.443, 9.191, 22.751], [1.938, 6.666, 22.55], [0.055, 7.849, 20.912], [1.919, 4.821, 18.929], [7.183, 1.448, 24.538], [0.19, 9.504, 24.566], [0.188, 1.448, 24.527], [8.985, 1.172, 20.459], [3.69, 8.074, 23.03], [7.183, 6.707, 24.509], [7.382, 3.785, 19.1], [3.561, 7.709, 20.782], [7.062, 5.343, 20.314], [3.878, 0.031, 20.328], [8.93, 6.663, 22.551], [7.193, 9.503, 24.572], [7.236, 0.046, 20.839], [3.688, 2.498, 20.836], [0.215, 0.045, 20.642], [1.938, 5.415, 24.139], [8.78, 7.755, 18.912], [7.184, 2.82, 23.063], [1.932, 9.962, 18.874], [7.229, 9.14, 19.408], [8.936, 5.414, 24.141], [3.187, 7.789, 17.163], [7.186, 7.781, 20.944], [5.441, 0.152, 24.155], [1.942, 1.41, 22.575], [0.218, 3.809, 19.394], [8.938, 9.192, 22.749], [1.942, 0.152, 24.152], [7.285, 2.588, 20.862], [2.052, 0.977, 20.457], [3.97, 9.36, 18.548], [6.805, 4.473, 17.223], [4.536, 3.297, 14.25], [2.886, 1.042, 14.476], [5.857, 0.026, 18.699], [6.216, 6.977, 16.58], [0.919, 5.244, 14.534], [1.864, 2.315, 18.941], [6.595, 0.414, 13.524], [4.456, 5.339, 15.841], [1.509, 7.374, 17.124], [8.737, 6.583, 16.472], [9.027, 2.523, 18.866], [1.493, 6.936, 14.066], [5.905, 1.377, 16.134], [6.997, 4.079, 14.546], [8.667, 2.028, 13.437], [5.789, 3.955, 13.208], [8.629, 3.682, 13.974], [4.556, 8.138, 14.925], [1.47, 0.946, 16.531], [5.538, 2.742, 18.969]]}, "structure_after_r2SCAN": {"cell_angstrom": [10.5, 10.5, 30.0], "elements": "Si O Si Si Si O O Si O O Si O O O O O Si O Si O O O O Si O Si Si O O O O Si O O O Si Si Si O O O Si Si Si Si O Si O O O O O O Si O O Si O O O O O O O O O Si O O Si O O Hf Hf O O O O Hf O Hf O O O O O O O Hf O O O O Hf Hf O O O Hf Hf O O Hf Hf O O O Hf O O O O O O O Hf Hf O Hf O O O O O O O O Hf O Hf O Hf Hf O O Hf O Hf O Hf O Hf Hf O O O O O Ge O O O Ge Ra O O Ra O O Ge Ge Ra Ra O", "tags": "00010100000110000111010101100011010000111011011010101100001101001110101121222121112211121121222212212221221122112221221111221112121121122122111111111111111111111111", "positions_angstrom": [[4.517, 4.554, 6.409], [3.075, 4.313, 7.102], [4.161, 9.939, 6.426], [8.499, 7.506, 12.032], [8.043, 7.101, 6.492], [4.352, 0.227, 10.425], [4.951, 3.144, 5.752], [3.866, 0.668, 8.907], [1.1, 3.578, 8.769], [8.564, 9.489, 8.857], [5.426, 1.963, 6.769], [2.397, 9.134, 10.381], [1.456, 0.466, 12.08], [9.339, 2.092, 8.497], [1.422, 2.11, 6.662], [8.844, 5.83, 5.895], [1.598, 0.598, 7.242], [6.951, 7.048, 12.236], [3.819, 9.346, 11.171], [7.778, 0.826, 10.941], [9.036, 8.365, 6.554], [1.837, 3.952, 14.621], [6.899, 2.22, 7.335], [0.436, 8.065, 13.453], [2.257, 0.732, 8.721], [3.246, 3.716, 15.333], [8.71, 10.128, 10.354], [7.51, 6.721, 7.989], [4.508, 1.939, 8.123], [8.569, 0.456, 6.6], [0.588, 8.411, 11.886], [1.051, 9.749, 11.073], [5.689, 4.797, 7.516], [3.165, 2.878, 16.71], [2.621, 10.382, 6.206], [6.006, 6.187, 8.288], [9.541, 4.578, 6.61], [8.461, 1.982, 7.116], [4.986, 5.4, 12.35], [5.847, 6.07, 9.896], [10.316, 10.408, 10.309], [9.264, 9.726, 7.39], [5.081, 5.337, 16.962], [5.621, 6.608, 11.406], [1.624, 3.633, 7.216], [3.467, 9.588, 12.76], [2.234, -0.007, 13.415], [5.227, 0.574, 5.954], [9.287, 6.437, 11.079], [0.638, 4.596, 6.351], [4.263, 5.145, 18.37], [5.017, 7.252, 7.567], [4.687, 7.957, 11.251], [7.054, 1.292, 12.395], [9.304, 4.631, 8.244], [4.519, 5.859, 5.418], [5.155, 7.275, 5.941], [0.322, 10.137, 7.435], [9.312, 7.652, 13.499], [6.133, 2.664, 12.02], [6.736, 7.377, 5.557], [4.903, 7.707, 18.942], [4.384, 8.617, 5.519], [4.37, 9.854, 8.065], [1.142, 9.391, 14.15], [9.815, 3.726, 10.666], [9.609, 4.96, 11.678], [8.979, 3.137, 6.094], [8.401, 8.934, 11.37], [10.008, 3.449, 9.129], [0.442, 5.682, 16.203], [0.328, 4.955, 12.703], [3.078, 2.439, 22.928], [1.406, 5.94, 20.356], [8.321, 1.028, 22.443], [3.08, 1.067, 24.403], [1.331, 3.557, 22.626], [0.608, 6.921, 18.748], [-0.421, 2.442, 22.924], [-0.439, 2.191, 20.816], [4.948, 0.921, 20.268], [8.229, 4.632, 12.44], [4.826, 1.028, 22.442], [3.076, 6.327, 24.374], [-0.211, 8.405, 16.856], [-0.404, 4.899, 20.694], [8.322, 9.938, 18.75], [1.333, 8.814, 22.614], [4.686, 6.186, 20.261], [3.147, 4.792, 20.508], [6.578, 3.887, 24.447], [8.555, 4.7, 18.707], [3.075, 3.885, 24.449], [-0.418, 7.697, 22.895], [4.826, 5.035, 24.012], [8.327, 3.554, 22.632], [9.533, 4.114, 14.905], [3.084, 9.123, 24.433], [8.331, -0.228, 24.02], [-0.517, 8.706, 19.091], [4.826, 3.555, 22.637], [-0.42, 3.887, 24.441], [6.581, 7.694, 22.899], [3.041, 3.379, 18.955], [-0.422, 6.327, 24.366], [4.824, 6.282, 22.42], [3.398, 9.922, 16.716], [8.344, 6.079, 20.304], [4.836, 8.812, 22.618], [1.331, 6.287, 22.416], [-0.548, 7.499, 20.784], [1.323, 4.49, 18.795], [6.576, 1.069, 24.404], [-0.417, 9.124, 24.433], [-0.42, 1.068, 24.394], [8.387, 0.824, 20.326], [3.082, 7.694, 22.896], [6.576, 6.327, 24.375], [6.796, 3.454, 18.96], [2.95, 7.345, 20.681], [6.466, 4.994, 20.179], [3.294, -0.3, 20.218], [8.322, 6.283, 22.417], [6.585, 9.124, 24.438], [6.633, -0.308, 20.724], [3.09, 2.157, 20.695], [-0.382, -0.303, 20.525], [1.33, 5.035, 24.005], [8.2, 7.427, 18.782], [6.576, 2.441, 22.93], [1.348, 9.642, 18.776], [6.632, 8.799, 19.292], [8.328, 5.035, 24.007], [2.682, 7.443, 17.139], [6.611, 7.421, 20.816], [4.833, -0.227, 24.022], [1.334, 1.03, 22.441], [-0.367, 3.473, 19.281], [8.331, 8.812, 22.615], [1.334, -0.227, 24.019], [6.691, 2.235, 20.727], [1.458, 0.641, 20.313], [3.393, 9.044, 18.438], [6.252, 4.196, 17.112], [4.225, 3.146, 14.114], [2.678, 1.0, 14.5], [5.281, -0.302, 18.564], [5.714, 6.746, 16.544], [0.579, 5.12, 14.475], [1.283, 1.987, 18.802], [6.272, 0.272, 13.294], [3.995, 5.119, 15.72], [0.999, 7.126, 17.041], [8.234, 6.255, 16.341], [8.442, 2.187, 18.748], [1.274, 6.847, 14.108], [5.222, 1.062, 15.889], [6.709, 4.039, 14.415], [8.349, 1.902, 13.316], [5.485, 3.855, 13.125], [8.303, 3.56, 13.807], [3.958, 7.761, 14.848], [0.966, 0.652, 16.448], [4.951, 2.419, 18.834]]}, "run_times": ["melt and quench of 2 cells with the learned potential PET-MAD, 64 runs (164 atoms): 2,034 to 4,594 s each on 4 vCPUs (AMD EPYC, Intel Xeon).", "r²SCAN relaxation, 128 runs (164 atoms): 271 to 3,019 s each on 16 vCPUs (AMD EPYC, Intel Xeon).", "HSE06 single point, 4 runs (164 atoms): 438 to 837 s each on 16 vCPUs (AMD EPYC, Intel Xeon)."]}